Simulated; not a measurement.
{"formula": "HfAgIn", "space_group": "Pmmn", "property": "relaxed structure and formation energy", "method": {"name": "r²SCAN", "program": "dft", "known_error": "On alloys and other crystals with few anions or none in our tests, it missed measured formation enthalpies by 0.05 eV per atom and volumes by 1.5% on average. Its competing phases and elements may have used any of our builds. Put on one zero, their energies agreed within 0.13 meV per atom in nine of ten, but about one magnetic run in fifty ended in another state."}, "notes": ["A learned potential took the relaxation's first steps, and DFT finished it. No distortion of lower symmetry was looked for, except any that an order of spins or orbitals brings, so the crystal may be unstable against one.", "The values with spin–orbit coupling rest on a further run, with no atom moved. All the others leave it out.", "The hull is built from a list of measured and predicted phases of these elements, in the same method. Most of those were relaxed by a learned potential and then loosely by DFT, which in a few left the potential's cell as it was.", "In our tests the cohesive energies of 22 transition metals missed by 0.4 eV per atom on average, and a compound carries its elements' errors in proportion.", "The states at the Fermi level are averaged over about 0.1 eV.", "The formation energy is relative to hcp Hf, fcc Ag and tetragonal In.", "Our list of phases has no other structure of this formula, so none was compared."], "values": {"formation_energy_eV_per_atom": -0.13, "energy_above_hull_meV_per_atom": 42, "cohesive_energy_eV_per_atom": 4.01, "band_gap_eV": 0.0, "states_at_fermi_level_per_eV_per_atom": 0.6, "unenhanced_sommerfeld_coefficient_mJ_per_K2_per_mol_of_atoms": 1.41, "density_g_per_cm3": 10.87, "volume_Å3_per_atom": 20.43, "magnetic_order": "none", "formation_energy_with_spin_orbit_eV_per_atom": -0.131, "band_gap_with_spin_orbit_eV": 0.0, "states_at_fermi_level_with_spin_orbit_per_eV_per_atom": 0.6, "dimensions_of_bonding": 3, "is_polar": false, "nearest_neighbours_Å": {"Ag–In": 2.78, "Hf–In": 2.98}, "neighbours": {"Hf": "5 In (1 at 2.98 and 4 at 3.07 Å), 6 Hf (2 at 3.23 and 4 at 3.26 Å) and 2 Ag at 3.30 Å", "Ag": "4 In (2 at 2.78 and 2 at 2.98 Å), 6 Ag (4 at 2.93 and 2 at 3.23 Å) and 2 Hf at 3.30 Å [anticuboctahedron]", "In": "4 Ag (2 at 2.78 and 2 at 2.98 Å), 5 Hf (1 at 2.98 and 4 at 3.07 Å) and 2 In at 3.23 Å"}, "lowest_mixture_of_other_formulas": [{"formula": "HfIn", "space_group": "P4/mmm", "share_of_atoms": 0.667, "formation_energy_eV_per_atom": -0.257, "structure_is_by_analogy": true}, {"formula": "Ag", "share_of_atoms": 0.333}], "energy_above_that_mixture_meV_per_atom": 42}, "structure": {"origin_choice": 2, "cell": {"a": 3.229, "b": 4.541, "c": 8.36}, "sites": [["Hf", "2a", 0.25, 0.25, 0.1017], ["Ag", "2b", 0.25, 0.75, 0.5536], ["In", "2a", 0.25, 0.25, 0.7454]], "relaxed_in": "r²SCAN", "before_relaxation": {"source": "a calculated one from the Alexandria database", "space_group": "Pmmn", "origin_choice": 2, "cell": {"a": 3.23, "b": 4.586, "c": 8.44}, "sites": [["Hf", "2a", 0.25, 0.25, 0.0995], ["Ag", "2b", 0.25, 0.75, 0.5558], ["In", "2a", 0.25, 0.25, 0.7455]]}}, "notes_on_the_results": {"notes": ["No lower state came from starting with parallel or opposed spins. The first, coarse run had moments, which died in the relaxation."]}, "run_times": {"relaxation_and_ground_state": ["The learned potential PET-MAD, first guess at the structure, which DFT may not use (6 atoms): 11 s on 4 vCPUs (AMD EPYC).", "r²SCAN single point, 9 runs: from 11 s (6 atoms, 288 k-points, light settings) to 62 s (12 atoms, 144 k-points, spin-polarised, light settings) on 4 vCPUs (Intel Xeon), summing to 3.9 min.", "r²SCAN single point, 3 runs (12 atoms, 144 k-points, spin-polarised, light settings): 19 to 28 s each on 16 vCPUs (Intel Xeon), summing to 70 s.", "r²SCAN relaxation, 2 runs (6 atoms, 288 k-points, spin-polarised, 5 steps): 16 to 18 s each on 16 vCPUs (Intel Xeon).", "r²SCAN single point with band energies (6 atoms, 378 k-points, bands at 324 k-points): 11 s on 16 vCPUs (Intel Xeon).", "r²SCAN single point with density of states (6 atoms, 180 k-points, 1,440-point k-mesh for the density of states): 24 s on 4 vCPUs (Intel Xeon).", "r²SCAN+SOC single point with density of states (6 atoms, 180 k-points, 1,440-point k-mesh for the density of states): 19 s on 16 vCPUs (AMD EPYC).", "Together these used 54 vCPU-minutes."]}}